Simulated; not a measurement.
{"formula": "AgPd(SO4)2", "space_group": "C2/m", "property": "phonon spectrum", "method": {"name": "harmonic phonons by finite displacements in r²SCAN", "program": "The DFT code for the forces and phonopy 4.13 for the interpolation, with our own scripts for the force constants and sums", "known_error": "In our tests of r²SCAN on magnetic insulators, mostly with a U, the highest optical frequency at Γ, without any longitudinal shift, was typically 1% from the measured one and at worst 35% (17 crystals), and the entropy, which lacks the spins' part, up to 22% too low (4)."}, "notes": ["The force constants are from frozen waves at 6 distinct wavevectors, on a superlattice that is at least 9 Å across. One further wave was calculated apart, and the interpolation doesn't use it.", "The sums over the modes are given whether or not the crystal survives to each temperature, and leave out anharmonicity, thermal expansion and the spins' part.", "An instability between the calculated wavevectors could be missed, as could a weak one to a uniform strain.", "The Debye temperature is that of a Debye spectrum with the same mean frequency, and can lie far from the usual one, which rests on the sound waves.", "A negative frequency is an imaginary one.", "Wavevectors q are in the reciprocal axes of the conventional cell.", "The remaining notes are on the crystal's structure and ground state.", "r²SCAN can choose the wrong magnetic order, or give one to a crystal that really has none."], "caution": "Some of these results are doubtful; see the notes after them.", "values": {"has_imaginary_modes": false, "highest_frequency_cm-1": 1260, "optical_frequencies_at_gamma_cm-1": [54, 78, 83, 105, 115, 122, 150, 176, 176, 185, 240, 260, 265, 268, 351, 393, 413, 479, 510, 555, 559, 567, 570, 644, 663, 847, 861, 901, 913, 1084, 1105, 1208, 1260], "frequencies_at_zone_boundary_cm-1": {"q = (0, 0, 1/2)": [32, 35, 48, 57, 74, 78, 113, 127, 127, 147, 154, 158, 190, 241, 260, 273, 281, 350, 400, 407, 483, 506, 555, 560, 566, 569, 644, 666, 848, 860, 908, 908, 1084, 1102, 1230, 1255], "q = (1, 0, 1/2)": [34, 66, 74, 90, 97, 101, 128, 131, 132, 134, 174, 192, 197, 207, 241, 253, 288, 330, 396, 402, 473, 517, 554, 563, 570, 572, 648, 675, 852, 864, 910, 910, 1104, 1118, 1220, 1246], "q = (1, 0, 0)": [42, 43, 63, 85, 85, 111, 115, 133, 147, 163, 173, 174, 186, 203, 229, 262, 293, 339, 394, 402, 467, 521, 552, 565, 569, 574, 649, 673, 845, 869, 905, 916, 1107, 1116, 1226, 1239], "q = (1/2, 1/2, 1/2)": [53, 62, 74, 98, 108, 115, 126, 139, 156, 159, 186, 218, 220, 225, 240, 261, 289, 295, 393, 393, 490, 530, 552, 564, 568, 574, 641, 658, 872, 891, 903, 946, 1090, 1109, 1224, 1241], "q = (1/2, 1/2, 0)": [54, 60, 73, 100, 102, 121, 122, 129, 144, 178, 186, 213, 222, 228, 233, 257, 293, 302, 390, 396, 488, 532, 552, 565, 567, 575, 636, 662, 876, 890, 903, 951, 1090, 1110, 1230, 1233]}, "dispersion_cm-1": {"(ζ, 0, 0)": {"ζ = 0": [0, 0, 0, 54, 78, 83, 105, 115, 122, 150, 176, 176, 185, 240, 260, 265, 268, 351, 393, 413, 479, 510, 555, 559, 567, 570, 644, 663, 847, 861, 901, 913, 1084, 1105, 1208, 1260], "ζ = 1/2*": [-42, 14, 55, 63, 66, 91, 117, 124, 141, 165, 170, 173, 192, 216, 253, 276, 283, 331, 396, 404, 473, 516, 543, 561, 569, 581, 654, 663, 846, 865, 907, 910, 1094, 1113, 1217, 1250], "ζ = 1": [42, 43, 63, 85, 85, 111, 115, 133, 147, 163, 173, 174, 186, 203, 229, 262, 293, 339, 394, 402, 467, 521, 552, 565, 569, 574, 649, 673, 845, 869, 905, 916, 1107, 1116, 1226, 1239]}, "(0, ζ, 0)": {"ζ = 0": [0, 0, 0, 54, 78, 83, 105, 115, 122, 150, 176, 176, 185, 240, 260, 265, 268, 351, 393, 413, 479, 510, 555, 559, 567, 570, 644, 663, 847, 861, 901, 913, 1084, 1105, 1208, 1260], "ζ = 1/2*": [49, 57, 61, 65, 95, 122, 137, 143, 159, 165, 191, 212, 216, 220, 258, 265, 277, 297, 392, 394, 488, 532, 554, 554, 571, 579, 644, 656, 875, 897, 902, 948, 1098, 1104, 1224, 1238], "ζ = 1": [42, 43, 63, 85, 85, 111, 115, 133, 147, 163, 173, 174, 186, 203, 229, 262, 293, 339, 394, 402, 467, 521, 552, 565, 569, 574, 649, 673, 845, 869, 905, 916, 1107, 1116, 1226, 1239]}, "(0, 0, ζ)": {"ζ = 0": [0, 0, 0, 54, 78, 83, 105, 115, 122, 150, 176, 176, 185, 240, 260, 265, 268, 351, 393, 413, 479, 510, 555, 559, 567, 570, 644, 663, 847, 861, 901, 913, 1084, 1105, 1208, 1260], "ζ = 1/4*": [19, 28, 45, 49, 70, 83, 114, 119, 123, 149, 161, 170, 190, 240, 259, 269, 276, 351, 396, 410, 481, 508, 555, 560, 567, 570, 644, 665, 847, 861, 903, 912, 1084, 1104, 1218, 1259], "ζ = 1/2": [32, 35, 48, 57, 74, 78, 113, 127, 127, 147, 154, 158, 190, 241, 260, 273, 281, 350, 400, 407, 483, 506, 555, 560, 566, 569, 644, 666, 848, 860, 908, 908, 1084, 1102, 1230, 1255]}}, "density_of_states": {"bin_width_cm-1": 100, "percent_of_modes": [13, 20, 14, 7, 4, 14, 6, 0, 6, 5, 2, 3, 6]}, "mean_frequency_cm-1": 459, "mean_frequency_by_element_cm-1": {"Ag": 81, "Pd": 197, "S": 645, "O": 492}, "debye_temperature_of_the_mean_frequency_K": 880, "widest_gap_cm-1": 170, "branch_groups": [{"branches": 18, "range_cm-1": [0, 351], "kinetic_energy_percent": {"O": 57, "Ag": 17, "Pd": 16, "S": 11}}, {"branches": 2, "range_cm-1": [390, 413], "kinetic_energy_percent": {"O": 97}}, {"branches": 2, "range_cm-1": [467, 532], "kinetic_energy_percent": {"O": 96}}, {"branches": 4, "range_cm-1": [543, 583], "kinetic_energy_percent": {"O": 71, "S": 28}}, {"branches": 2, "range_cm-1": [636, 675], "kinetic_energy_percent": {"O": 80, "S": 18}}, {"branches": 4, "range_cm-1": [845, 951], "kinetic_energy_percent": {"O": 73, "S": 27}}, {"branches": 2, "range_cm-1": [1084, 1119], "kinetic_energy_percent": {"O": 71, "S": 29}}, {"branches": 2, "range_cm-1": [1208, 1260], "kinetic_energy_percent": {"O": 56, "S": 44}}], "zero_point_energy_meV_per_atom": 85.3, "vibrational_free_energy_meV_per_atom": {"50 K": 85, "100 K": 82, "200 K": 71, "298 K": 54, "600 K": -33, "1000 K": -200}, "vibrational_entropy_J_per_K_mol_atoms": {"50 K": 2.5, "100 K": 6.8, "200 K": 14.3, "298 K": 20.4, "600 K": 34.0, "1000 K": 45.7}, "isochoric_heat_capacity_J_per_K_mol_atoms": {"50 K": 4.1, "100 K": 8.3, "200 K": 13.5, "298 K": 16.9, "600 K": 21.7, "1000 K": 23.6}, "isochoric_specific_heat_at_298_K_J_per_g_K": 0.498, "mean_on_site_force_constant_N_per_m": {"Ag": 54, "Pd": 334, "S": 1090, "O": 336}, "rms_displacement_along_one_axis_at_298_K_Å": null, "rms_displacement_along_one_axis_at_0_K_Å": null, "rms_displacement_by_axis_at_298_K_Å": null}, "structure": {"cell": {"a": 8.281, "b": 5.158, "c": 7.241, "beta": 88.09}, "sites": [["Ag", "2a", 0, 0, 0], ["Pd", "2c", 0, 0, 0.5], ["S", "4i", 0.3614, 0, 0.7185], ["O", "4i", 0.2643, 0, 0.5548], ["O", "4i", 0.2767, 0, 0.8966], ["O", "8j", 0.0286, 0.2629, 0.2872]], "relaxed_in": "r²SCAN", "starting_structure": "a calculated one, made by putting other elements into a structure from the Materials Project or the Crystallography Open Database and relaxing it with the learned potential PET-OMat"}, "ground_state": {"method": "r²SCAN", "program": "dft", "energy_above_hull_meV_per_atom": 0, "magnetic_order": "antiferromagnetic"}, "notes_on_the_results": {"notes": ["No Born charges could be had, so the LO–TO splitting is left out near Γ, and the top of each band of modes may be too low. So may the highest frequency, and any gap between the bands may be too wide or not be real.", "No mode is imaginary at the wavevectors that were calculated. Between them the interpolation dips to 53i cm⁻¹ in a few modes, which is probably its own error. Calculated directly at q = (1/2, 0, 1/4), where it gave 50i, the lowest mode is 38 cm⁻¹. At its other dips, calculated directly, the lowest mode is 31 cm⁻¹ at q = (1/2, 0, −1/8).", "The zone's boundary is listed only where a wave doubles the cell. The softest mode there has 40% of its kinetic energy on Pd, 40% on O and 20% on S, and moves the atoms mostly along a.", "The displacements are unsettled and may be far off, and the sums at 50 to 200 K are less sure than the rest, since they rest on the longest waves, which the interpolation makes too soft.", "The forces are those of its calculated antiferromagnetic order at 0 K.", "The dispersion's lines are in the reciprocal axes of the conventional cell, and run from Γ up to the wave that doubles the primitive cell. A point with * is interpolated, which is least sure for the lowest branches, and can make a real mode imaginary. On a superlattice under 10 Å across, a low mode with * can be off by half or more, as one was in our test of HfVGe. Here the interpolation may well make the lowest modes too soft. Without the LO–TO splitting, its longitudinal modes may be too low at ζ = 0, and any interpolated point is less sure.", "The remaining notes are on the crystal's structure and ground state.", "Without a U, the gap in r²SCAN of a compound with moments on an open d shell can be several times too narrow."]}, "run_times": {"this_property": ["r²SCAN single point, 126 runs (spin-polarised): from 30 s (24 atoms, 192 k-points) to 14 min (192 atoms, 24 k-points) on 16 vCPUs (AMD EPYC), summing to 5.8 h.", "PBEsol+U single point, 4 runs (24 atoms, spin-polarised): from 12 s (24 k-points, light settings) to 22 s (36 k-points) on 4 vCPUs (AMD EPYC), summing to 68 s.", "PBEsol+U single point, 2 runs (24 atoms, spin-polarised): 19 s (135 k-points) and 29 s (192 k-points) on 16 vCPUs (AMD EPYC).", "PBEsol+U search for the lowest filling of the orbitals, 2 runs (24 atoms, 9 k-points, spin-polarised, light settings): 7 s each on 4 vCPUs (AMD EPYC).", "PBEsol+U relaxation (24 atoms, 60 k-points, spin-polarised, 9 steps): 32 s on 16 vCPUs (AMD EPYC).", "PBEsol+U single point with band energies, 3 runs (24 atoms, 135 k-points, spin-polarised): from 18 s (bands at 15 k-points) to 43 s (bands at 114 k-points) on 16 vCPUs (AMD EPYC), summing to 80 s.", "phonopy, phonon spectrum and thermal properties from given force constants (12 atoms): 2 s on 4 vCPUs (AMD EPYC).", "phonopy, phonon density of states from given force constants (12 atoms): 2 s on 4 vCPUs (AMD EPYC).", "phonopy, phonon dispersion from given force constants (12 atoms): 2 s on 4 vCPUs (AMD EPYC).", "Together these used 94 vCPU-hours."]}}